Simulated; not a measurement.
{"conductor": "CoSi2 (fluorite)", "boundary": "Σ11 (113)[1-10] symmetric tilt boundary", "disorientation_deg": 50.5, "guest": "Ru in place of Co", "series": ["The resistance that guests add to the Σ11 (113)[1-10] symmetric tilt boundary of CoSi2 (fluorite)", "The resistance that Ru adds to conductors' grain boundaries"], "method": "Landauer transmission at zero bias between two semi-infinite perfect crystals, from plane-wave PAW DFT in our DFT code, in r²SCAN, PBEsol and LAK (the meta-GGA of Lebeda, Aschebrock and Kümmel), all on one structure. The junction's potential comes from a slab of 181 atoms, with about 15 Å or more of each crystal, k-points that span 38 Å or more, a Gaussian smearing of 0.1 eV and no search for lower electronic states. Each crystal's potential comes from a bulk run of its own. The plane waves fade out smoothly around 510 eV in r²SCAN, 390 eV in PBEsol and 570 eV in LAK. The conductance per area, G, is averaged over the electrons' energies at 300 K, with the atoms at rest, and is summed over 420 inequivalent k-points in r²SCAN, which the program refined. With G₁ and G₂ the perfect crystals' ballistic conductances, the specific resistance is 1/G − (1/G₁ + 1/G₂)/2, a formula that takes the arriving electrons' directions to be randomised. 1 fΩ m² is 10⁻¹⁵ Ω m². Those sizes and methods are of the cell with 2.13 guests per nm². The clean boundary has the same cutoffs, in its own repeat.", "structure_found_by": "The clean boundary is flat, ordered and at 0 K. 2,272 trials on interatomic potentials, ranked by the learned potential PET-MAD, proposed its forms, at the crystal's own composition. r²SCAN relaxed the best in a periodic bicrystal, whose boundaries are about 12 Å apart, and this is the lowest that ended soundly, or the simplest that ties with it. It was then set between two perfect crystals at r²SCAN's lattice, which were held at the offset of that bicrystal's grains, and r²SCAN relaxed the 18 Å between them again, in a slab with about 7 Å or more of each. At 1.07 guests per nm², a learned potential proposed the guest's sites, r²SCAN relaxed 9 of them, and the lowest sound one was taken. Each denser cell starts from that site in a smaller repeat, with no new search, so it needn't be the lowest form at its coverage, and whether it would form wasn't calculated. Every cell was relaxed as a bicrystal with guests at one of its two boundaries, whose grains could part and slide, and then between perfect crystals as the clean one was. The guests are an ordered array, and not a random one. The dilute guest had no moment over 0.1 μB, so no cell has spin.", "tests": "On 15 ordered grain boundaries in 11 conductors, 25 Å of each crystal in the slab changed the resistance by at most 0.5%. Relaxing a region about 10 Å thicker around each of those boundaries changed its resistance by at most 2%. As a second code, SIESTA with TBtrans repeated 200 of our smaller ordered boundaries in PBEsol, on the same structures and by the same formula. Of those, 95 had a guest, and 183 were drawn at random. It gave no result on 2 more. Our DFT code's whole resistance differed from SIESTA's by a median 1.3%, and by at most 20%. In seven null tests, in which the guest was the host's own atom in a shaken supercell, the resistance came within 1.5% of the clean boundary's, and our margin for a real change is twice that. Without the refined run, what the guests add in the main method moved by a median 0.2% of the clean boundary's resistance, and by at most 3%, in 51 cells of 19 cases. A null test at copper's coherent twin was then 3.6% off, so without that run the margin is 7% at a boundary that reflects under a tenth.", "lab_check": "We found no usable measurement of what a known amount of an impurity adds to a boundary's resistance. On elemental metals' clean boundaries this method missed its lab check, as in earlier studies, since real polycrystals resisted up to several times as much.", "the_dilute_site": {"about": "In r²SCAN, PBEsol and RPBE, on r²SCAN's structures, scaled to each method's lattice, at a fixed length and at 0 K. A negative energy favours the boundary over the guest's lowest such site in the bulk. In 20 tests, twice the area moved such an energy by about 0.04 eV on average (3 to 6% of the mean size), and by 0.2 eV at most. The lab check above isn't of these energies.", "sort": "in place of Co", "distance_from_the_boundary's_plane_A": 0.06, "segregation_energy_eV": {"r²SCAN": -1.47, "PBEsol": -1.36, "RPBE": -1.22}}, "by_coverage": [{"guests_per_nm2": 1.07, "guests'_spacing_along_their_rows_and_between_those_A": [8.4, 11.1], "doubts": ["Some of these results are doubtful; see the notes after them."], "results": {"r²SCAN": {"specific_resistance_fOhm_m2": 1.75, "conductance_per_fOhm_m2": 0.3334, "perfect_crystal's_ballistic_conductance_per_fOhm_m2": 0.802, "percent_of_channels_reflected": 58.4, "program's_estimate_of_the_k_sum's_error_in_the_conductance_percent": 0.5}, "PBEsol": {"specific_resistance_fOhm_m2": 1.68, "conductance_per_fOhm_m2": 0.3433, "perfect_crystal's_ballistic_conductance_per_fOhm_m2": 0.811, "percent_of_channels_reflected": 57.7, "program's_estimate_of_the_k_sum's_error_in_the_conductance_percent": 0.5}, "LAK": {"specific_resistance_fOhm_m2": 1.8, "conductance_per_fOhm_m2": 0.3266, "perfect_crystal's_ballistic_conductance_per_fOhm_m2": 0.794, "percent_of_channels_reflected": 58.9, "program's_estimate_of_the_k_sum's_error_in_the_conductance_percent": 0.6}}, "clean_boundary's_specific_resistance_fOhm_m2": {"r²SCAN": 1.99, "PBEsol": 1.87, "LAK": 2.06}, "added_resistance_fOhm_m2": {"r²SCAN": -0.23, "PBEsol": -0.19, "LAK": -0.26}, "added_as_percent_of_the_clean": {"r²SCAN": -12, "PBEsol": -10, "LAK": -13}, "agreement": "All 3 methods with a value have it lower the resistance, by 10% to 13%.", "in_r²SCAN": {"guest's_neighbours_within_1.25_times_its_shortest_bonds_A": {"Si": [2.44, 2.5, 2.5, 2.5, 2.52, 2.52, 2.6, 2.6, 2.66], "Co": [2.78]}, "widening_over_the_clean_boundary_A": 0.04, "grains'_slide_from_the_start_A": 0.01, "largest_change_in_a_distance_under_3.5_A_from_the_start_A": 0.01, "guest's_Bader_charge_e": "left out, as the program doubted its basins"}, "notes_on_the_results": {"doubts": ["In r²SCAN and PBEsol and LAK this cell or the clean one lacks the second, refined self-consistent run, so their difference is less sure."]}}, {"guests_per_nm2": 2.13, "guests'_spacing_along_their_rows_and_between_those_A": [6.5, 7.2], "doubts": ["Some of these results are doubtful; see the notes after them."], "results": {"r²SCAN": {"specific_resistance_fOhm_m2": 1.63, "conductance_per_fOhm_m2": 0.3482, "perfect_crystal's_ballistic_conductance_per_fOhm_m2": 0.802, "percent_of_channels_reflected": 56.6, "program's_estimate_of_the_k_sum's_error_in_the_conductance_percent": 0.5}, "PBEsol": {"specific_resistance_fOhm_m2": 1.56, "conductance_per_fOhm_m2": 0.3573, "perfect_crystal's_ballistic_conductance_per_fOhm_m2": 0.81, "percent_of_channels_reflected": 55.9, "program's_estimate_of_the_k_sum's_error_in_the_conductance_percent": 0.5}, "LAK": {"specific_resistance_fOhm_m2": 1.67, "conductance_per_fOhm_m2": 0.3418, "perfect_crystal's_ballistic_conductance_per_fOhm_m2": 0.796, "percent_of_channels_reflected": 57.1, "program's_estimate_of_the_k_sum's_error_in_the_conductance_percent": 0.5}}, "clean_boundary's_specific_resistance_fOhm_m2": {"r²SCAN": 1.99, "PBEsol": 1.87, "LAK": 2.06}, "added_resistance_fOhm_m2": {"r²SCAN": -0.36, "PBEsol": -0.31, "LAK": -0.39}, "added_as_percent_of_the_clean": {"r²SCAN": -18, "PBEsol": -16, "LAK": -19}, "agreement": "All 3 methods with a value have it lower the resistance, by 16% to 19%.", "in_r²SCAN": {"guest's_neighbours_within_1.25_times_its_shortest_bonds_A": {"Si": [2.44, 2.5, 2.5, 2.51, 2.52, 2.52, 2.59, 2.6, 2.66], "Co": [2.79]}, "widening_over_the_clean_boundary_A": 0.07, "grains'_slide_from_the_start_A": 0.04, "largest_change_in_a_distance_under_3.5_A_from_the_start_A": 0.08, "guest's_Bader_charge_e": "left out, as the program doubted its basins"}, "notes_on_the_results": {"doubts": ["In r²SCAN and PBEsol and LAK this cell or the clean one lacks the second, refined self-consistent run, so their difference is less sure."]}}], "the_boundary": {"about": "In r²SCAN, for the clean boundary in the periodic bicrystal. A bond joins unlike atoms within 2.88 Å. An atom is disturbed if its neighbours lie, as a root mean square, over a tenth of the shortest bond from their places in either grain.", "lattice_constants_A": [5.316, 5.316, 5.316], "energy_J_m2": 1.024, "excess_volume_A3_per_A2": 0.06, "repeat's_area_A2": 46.9, "the_boundary's_plane_is": "no mirror or glide plane", "disturbed_atoms_per_nm2": 44.8, "net_bonds_missing_per_nm2": -2.1, "shortest_distances_A": {"bicrystal": {"Co–Co": 2.54, "Co–Si": 2.19, "Si–Si": 2.24}, "bulk": {"Co–Co": 3.76, "Co–Si": 2.3, "Si–Si": 2.66}}}, "structure_at_2.13_guests_per_nm2": {"guest's_place_among_the_atoms_between_counted_from_0": 33, "repeat_in_the_plane_A": [[7.5173, 0.0, 0.0], [1.8793, 6.233, 0.0]], "lower_crystal": {"fills_the_heights_below_A": 2.795, "vectors_A": [[-3.7587, 0.0, 0.0], [1.8793, -6.233, 0.0], [1.8793, -2.8332, 1.6027]], "atoms_A": [["Co", 1.879, 0.636, 0.391], ["Si", 1.879, 1.769, 2.395], ["Si", 1.879, 4.036, 6.401]]}, "atoms_between_A": [["Si", 3.759, 3.465, 3.199], ["Si", 7.516, 3.469, 3.202], ["Co", 7.514, 1.198, 3.593], ["Co", 3.761, 1.195, 3.591], ["Si", 5.64, 5.162, 4.005], ["Si", 1.877, 5.165, 4.002], ["Si", 5.638, 0.632, 4.792], ["Si", 1.878, 0.618, 4.77], ["Co", 3.757, 4.594, 5.213], ["Co", 7.518, 4.602, 5.223], ["Si", 7.51, 2.331, 5.589], ["Si", 3.766, 2.326, 5.592], ["Si", 1.88, 4.036, 6.418], ["Si", 5.636, 4.041, 6.424], ["Co", 1.879, 1.735, 6.76], ["Co", 5.639, 1.752, 6.804], ["Si", 3.749, 5.714, 7.216], ["Si", 7.522, 5.72, 7.23], ["Si", 7.522, 1.178, 7.971], ["Si", 3.755, 1.187, 7.983], ["Co", 5.628, 5.181, 8.479], ["Co", 1.882, 5.162, 8.491], ["Si", 1.889, 2.856, 8.688], ["Si", 5.637, 2.897, 8.756], ["Si", 7.447, 4.614, 9.662], ["Si", 3.835, 4.596, 9.688], ["Co", 7.556, 2.33, 9.999], ["Co", 3.738, 2.301, 10.029], ["Si", 7.51, 0.055, 10.469], ["Si", 5.613, 6.175, 10.568], ["Co", 1.9, 3.985, 10.761], ["Si", 5.648, 1.747, 10.977], ["Si", 1.882, 1.559, 10.981], ["Ru", 7.569, 5.622, 12.053], ["Co", 3.671, 5.626, 12.108], ["Si", 3.655, 3.255, 12.152], ["Si", 7.587, 3.188, 12.151], ["Si", 5.64, 1.588, 13.236], ["Si", 1.861, 1.5, 13.259], ["Si", 5.613, 6.079, 13.577], ["Si", 1.886, 6.12, 13.685], ["Co", 3.738, 2.192, 14.163], ["Co", 7.524, 2.204, 14.204], ["Si", 3.752, 4.485, 14.442], ["Si", 7.517, 4.488, 14.458], ["Si", 5.624, 2.784, 15.418], ["Si", 1.88, 2.79, 15.431], ["Co", 5.628, 5.058, 15.632], ["Co", 1.884, 5.057, 15.674], ["Si", 3.755, 1.073, 16.179], ["Si", 7.511, 1.072, 16.199], ["Si", 7.505, 5.608, 16.911], ["Si", 3.763, 5.604, 16.928], ["Co", 5.629, 1.64, 17.379], ["Co", 1.877, 1.633, 17.384], ["Si", 5.633, 3.937, 17.716], ["Si", 1.875, 3.93, 17.727], ["Si", 7.511, 2.222, 18.565], ["Si", 3.754, 2.22, 18.565], ["Co", 3.756, 4.485, 18.937], ["Co", 7.51, 4.491, 18.93], ["Si", 5.634, 0.517, 19.373], ["Si", 1.875, 0.513, 19.376], ["Si", 5.633, 5.055, 20.146], ["Si", 1.875, 5.055, 20.145], ["Co", 7.513, 1.089, 20.564], ["Co", 3.754, 1.087, 20.564], ["Si", 3.755, 3.357, 20.956], ["Si", 7.512, 3.361, 20.95]], "upper_crystal": {"fills_the_heights_above_A": 21.357, "vectors_A": [[3.7587, 0.0, 0.0], [-1.8793, 6.233, 0.0], [-1.8793, 2.8332, 1.6027]], "atoms_A": [["Co", 7.513, 5.628, 12.543], ["Si", 7.513, 4.495, 14.546], ["Si", 7.513, 2.228, 18.553]]}}, "run_times": ["r²SCAN relaxation between two leads, in our DFT code (121 atoms): 16 s on one H200.", "r²SCAN relaxation of a bicrystal and its third vector, in our DFT code, 2 runs (90 to 180 atoms): 46 to 169 s each on 32 vCPUs (AMD EPYC, Intel Xeon).", "r²SCAN relaxation of a bicrystal and its third vector, in our DFT code, 2 runs (90 to 180 atoms): 11 to 14 s each on one H200.", "r²SCAN relaxation between two leads, in our DFT code, 2 runs (121 to 242 atoms): 119 to 236 s each on 32 vCPUs (AMD EPYC).", "r²SCAN transmission in our DFT code (362 atoms): 396 s on one H100.", "PBEsol transmission in our DFT code (362 atoms): 318 s on one H100.", "LAK transmission in our DFT code (362 atoms): 444 s on one H100.", "r²SCAN transmission in our DFT code, 2 runs (181 atoms): 1,309 to 1,387 s each on 32 vCPUs (AMD EPYC).", "PBEsol transmission in our DFT code, 2 runs (181 atoms): 877 to 5,811 s each on 32 vCPUs (AMD EPYC, Intel Xeon).", "LAK transmission in our DFT code, 2 runs (181 atoms): 1,657 to 3,809 s each on 32 vCPUs (AMD EPYC)."]}